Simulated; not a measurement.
{"formula": "CsTlV2Br8", "space_group": "R-3", "property": "refractive index and optical absorption", "method": {"name": "r²SCAN+U+rVV10 by independent particles, moved to HSE06's gap, without excitons, local fields, phonons or spin–orbit coupling", "program": "dft", "known_error": "We have no test on magnets, and in our tests on 54 other crystals with direct gaps over 1.2 eV, it missed the refractive index measured below the gap by 3% on average."}, "notes": ["In a magnet one shift for all transitions is crude, and those within an ion's own shell, which colour many such crystals, are missing. If p, d or f levels of Tl form a band edge, spin–orbit coupling mixes them, which can brighten a weak or forbidden transition, though not one that parity forbids.", "The onsets share the error of HSE06's gap. In our tests on 44 magnetic insulators of 3d metals, HSE06 missed the measured gap, mostly an edge of absorption, by 0.7 eV on average, and was usually too wide.", "Coordinates of k are in the reciprocal axes of the conventional cell.", "The remaining notes are on the crystal's structure and ground state.", "In our tests on five chlorides and bromides, the gap in r²SCAN with a U was up to 1.5 eV too narrow.", "r²SCAN+U+rVV10 can choose the wrong magnetic order, or give one to a crystal that really has none."], "caution": "The crystal's structure or ground state is in some doubt; see the notes after the results.", "structure": {"cell": {"a": 7.097, "c": 29.331}, "sites": [["Cs", "3a", 0, 0, 0], ["Tl", "3b", 0, 0, 0.5], ["V", "6c", 0, 0, 0.256], ["Br", "6c", 0, 0, 0.337], ["Br", "18f", -0.0079, 0.3815, 0.4376]], "relaxed_in": "r²SCAN+U+rVV10 (U = 1 eV on V)", "starting_structure": "a calculated one from the Alexandria database"}, "values": {"refractive_index_at_long_wavelengths": 1.88, "electronic_permittivity": 3.52, "refractive_index_at_589_nm": 1.95, "refractive_index_at_589_nm_by_polarisation": {"across c": 1.96, "along c": 1.94}, "birefringence_at_long_wavelengths": 0.008, "birefringence_at_589_nm": 0.012, "abbe_number": 12, "onset_of_direct_absorption_at_1_per_μm_eV": 3.02, "onset_above_band_gap_eV": 0.04, "onset_of_direct_absorption_at_10_per_μm_eV": 3.09, "direct_absorption_at_589_nm_per_μm": 0, "efficiency_of_an_ideal_solar_cell_0.5_μm_thick_by_direct_absorption_percent": 3.8}, "ground_state": {"method": "r²SCAN+U+rVV10", "program": "dft", "energy_above_hull_meV_per_atom": 86, "magnetic_order": "ferromagnetic", "kind_of_order_is_decided_in_this_method": false}, "notes_on_the_results": {"notes": ["Every transition is moved up by 1.06 eV, which makes the least direct gap 3.02 eV, as in HSE06. The band gap in HSE06 is 2.98 eV, and without phonons nothing is absorbed between the two.", "The transition across r²SCAN+U+rVV10's least direct gap, at a point near k = (0.67, −0.37, 0.39), is weak: its Kane energy 2|p|²/m is 0.15 eV, as a mean over polarisations (0.23 across c and 0.00 along c). The first transition at that point whose mean Kane energy is 1 eV or more lies 2.63 eV higher. But absorption is strong just above that gap, so the transition across the least direct gap doesn't describe the edge.", "Up to 10 eV, the mean ε₂, smoothed by 0.1 eV, has 5 peaks, of which the lowest in energy and the most prominent are 1.3 at 3.2 eV, 1.7 at 4.7 eV, 3.9 at 6.1 eV and 4.9 at 6.9 eV.", "Sunlight (AM1.5G) offers 2.0 mA/cm² above the band gap of 2.98 eV, of which a film 500 nm thick on a mirror, with no reflection at its front, absorbs 1.5. With only the radiative loss of a perfect absorber with that gap, a film's efficiency would be 3.8%.", "The remaining notes are on the crystal's structure and ground state.", "The magnetic order is undecided, since the lowest states are too close to rank with confidence.", "The gap depends on the order: in r²SCAN+U+rVV10 and on the same k-points, another state, with opposed spins and no net moment, has a gap that is 0.17 eV wider."]}, "run_times": {"this_property": ["HSE06 single point with band energies (12 atoms, 25 k-points, bands at 5 k-points, spin-polarised): 46 s on 16 vCPUs (Intel Xeon).", "r²SCAN+U+rVV10 single point with independent-particle optics (12 atoms, 81 k-points, 137 bands, k·p interpolation between the k-points, spin-polarised): 88 s on 16 vCPUs (Intel Xeon).", "r²SCAN+U+rVV10 single point with independent-particle optics (12 atoms, 81 k-points, 1 k-point for the optics, 35 empty bands, spin-polarised): 24 s on 16 vCPUs (AMD EPYC).", "Together these used 42 vCPU-minutes."]}}